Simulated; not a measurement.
{"formula": "Tl2AgU2Se6", "space_group": "C2/m", "property": "band gap", "method": {"name": "HSE06, without phonons or spin–orbit coupling", "program": "dft", "known_error": "In our tests HSE06 left no gap in two magnets that are measured to have one of about 1 eV or more."}, "notes": ["The calculation keeps the crystal's symmetry, so it could miss a gap that needs orbitals or charges to order, or atoms to pair.", "The remaining notes are on the crystal's structure and ground state.", "A partly filled 5f shell has several states in r²SCAN, and a calculation can end in one that is up to 0.1 eV per atom above the lowest, with another gap and another ranking of the magnetic orders.", "The ground state's moments on uranium are the spins alone, without the orbital moments that spin–orbit coupling brings. The real moments on uranium, and their order, may be quite different, or they may vanish.", "r²SCAN+rVV10 can give a metal moments that are too large, or that the real one lacks, and can choose the wrong order."], "values": {"band_gap_eV": 0.0}, "structure": {"cell": {"a": 7.053, "b": 12.224, "c": 7.984, "beta": 105.9}, "sites": [["Tl", "4g", 0, 0.1587, 0], ["Ag", "2c", 0, 0, 0.5], ["U", "4h", 0, 0.3328, 0.5], ["Se", "4i", 0.2831, 0, 0.298], ["Se", "8j", 0.2408, 0.1771, 0.7097]], "relaxed_in": "r²SCAN+rVV10", "starting_structure": "a calculated one from the Alexandria database"}, "ground_state": {"method": "r²SCAN+rVV10", "program": "dft", "energy_above_hull_meV_per_atom": 49, "band_gap_eV": 0.0, "band_gap_with_spin_orbit_eV": 0.0, "magnetic_order": "antiferromagnetic"}, "notes_on_the_results": {"notes": ["The remaining notes are on the crystal's structure and ground state.", "The ground state's Fermi level lies about 0.3 eV above a gap of about 0.4 eV, with 2 electrons between them for every 22 atoms. r²SCAN puts the filled 5f levels of uranium too high and the empty ones too low, which can close a gap."]}, "run_times": {"this_property": ["HSE06 single point with band energies, 2 runs (22 atoms, 24 k-points, bands at 5 k-points, spin-polarised): 22 to 26 min each on 32 vCPUs (AMD EPYC).", "PBEsol+U single point, 3 runs (22 atoms, 4 k-points, spin-polarised): 48 s to 1.8 min each on 4 vCPUs, summing to 4.1 min.", "PBEsol+U search for the lowest filling of the orbitals (22 atoms, 4 k-points, spin-polarised, light settings): 15 min on 4 vCPUs (Intel Xeon).", "Together these used 27 vCPU-hours."]}}